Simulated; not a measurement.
{"formula": "Ca2CrSbO6", "space_group": "P2_1/c", "property": "surface energy and band edges", "of": {"face": "(0 1 0)", "termination": "2 O, with Ca at 0.87 Å beneath it as cut"}, "method": {"name": "r²SCAN+U (U = 1 eV on Cr) on a slab, with HSE06 for the band edges that are marked so", "program": "dft", "known_error": "Magnets with a gap are untested, and on ten faces of other crystals ionisation energies were on average 0.8 eV too low in r²SCAN and 0.4 eV off in HSE06, and up to 1.7 and 1.1 too low. No slab in those tests had a U."}, "notes": ["The slab was started in the crystal's magnetic order, and no other was tried at the face.", "The band edges are the crystal's own, and leave out the face's states in the gap.", "The moments are sizes, for each element's outermost atoms, however deep those lie. Each is within a sphere whose radius is about 0.4 of its atom's shortest bond, so a change in that bond at the face changes the value by that alone.", "The cut breaks 14.4 Ca–O (2.41 to 2.58 Å), 4.8 Cr–O (2.00 Å) and 4.8 Sb–O (1.98 Å) bonds per nm², for the two new faces together.", "With a U, the d or f electrons at a face may have several states, and no other was sought.", "The slab is bare and stoichiometric. A learned potential (PET-OMat) chose its cut and starting positions, from which r²SCAN+U relaxed it, with its middle held. A reconstruction may have been missed.", "The values leave out spin–orbit coupling.", "The remaining notes are on the crystal's structure and ground state.", "In our tests on oxides, the gap in r²SCAN with a U missed measured ones by 0.5 eV on average, and was about as often too wide as too narrow.", "r²SCAN+U can choose the wrong magnetic order, or give one to a crystal that really has none."], "structure": {"cell": {"a": 5.404, "b": 5.518, "c": 9.386, "beta": 124.93}, "sites": [["Ca", "4e", 0.2376, 0.0485, 0.7493], ["Cr", "2a", 0, 0, 0], ["Sb", "2d", 0.5, 0, 0.5], ["O", "4e", 0.1593, 0.2044, 0.4542], ["O", "4e", 0.2506, 0.7074, 0.4528], ["O", "4e", 0.3403, 0.0266, 0.251]], "relaxed_in": "r²SCAN+U (U = 1 eV on Cr)", "starting_structure": "a calculated one from the Open Quantum Materials Database", "slab": {"atoms": 60, "thickness_A": 16.6, "surface_cell": {"a": 5.4, "b": 7.7, "gamma": 90.2}}}, "values": {"surface_energy_J_per_m2": 1.63, "ionisation_energy_eV": 5.95, "electron_affinity_eV": 3.68, "ionisation_energy_hse06_eV": 6.88, "electron_affinity_hse06_eV": 3.3, "gap_at_face_eV": 1.05, "filled_surface_states_above_valence_top_eV": 0.73, "empty_surface_states_below_conduction_bottom_eV": 0.49, "tensile_surface_stress_averaged_over_directions_N_per_m": 0.4, "outer_atoms_move_out_from_slab_middle_A": {"O": -0.16}, "moment_within_spheres_of_topmost_atoms_μB": {"Cr": 2.21}, "their_moment_within_spheres_in_the_crystal_μB": {"Cr": 2.44}}, "ground_state": {"method": "r²SCAN+U", "program": "dft", "energy_above_hull_meV_per_atom": 0, "magnetic_order": "ferromagnetic"}, "notes_on_the_results": {"notes": ["The remaining notes are on the crystal's structure and ground state.", "The gap depends on the magnetic order: on the k-points of the final runs in r²SCAN+U, an order with opposed spins at +2.5 meV per Cr has a gap about 0.3 eV wider than the given order's."]}, "run_times": {"this_property": ["The learned potential PET-OMat, first guess at the structure, which DFT may not use (20 atoms): 11 s on 4 vCPUs (Intel Xeon).", "The learned potential PET-OMat, screening and relaxations of candidate slabs, 3 runs (at most 96 atoms): from 88 s (1 face) to 6.1 min (14 faces) on 16 vCPUs (AMD EPYC), summing to 9.8 min.", "r²SCAN+U single point, 13 runs (spin-polarised): from 10 s (20 atoms, 60 k-points) to 3.6 min (60 atoms, 16 k-points, cell with vacuum) on 16 vCPUs, summing to 12 min.", "r²SCAN+U relaxation in a fixed cell, 6 runs (9 k-points, spin-polarised, cell with vacuum): from 58 s (40 atoms, 5 steps) to 1.9 min (60 atoms, 6 steps) on 16 vCPUs (AMD EPYC), summing to 7.8 min.", "r²SCAN+U single point with band energies, 3 runs (60 atoms, spin-polarised, cell with vacuum): from 3.3 min (12 k-points, bands at 22 k-points) to 5.2 min (16 k-points, bands at 38 k-points) on 16 vCPUs (AMD EPYC), summing to 12 min.", "r²SCAN+U single point with band energies (20 atoms, 36 k-points, bands at 1 k-point, spin-polarised): 16 s on 4 vCPUs (AMD EPYC).", "HSE06 single point with band energies (20 atoms, 36 k-points, bands at 1 k-point, spin-polarised): 73 s on 16 vCPUs (AMD EPYC).", "HSE06 single point, 3 runs (40 atoms, spin-polarised, cell with vacuum): from 21 min (6 k-points) to 24 min (9 k-points) on 16 vCPUs (AMD EPYC), summing to 67 min.", "Together these used 29 vCPU-hours.", "These runs were for 3 cuts of its faces together."]}}